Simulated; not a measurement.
{"formula": "ZrRh3Al2", "space_group": "P4/mmm", "property": "plasma frequency and Fermi velocity", "method": {"name": "r²SCAN", "program": "The DFT code and BoltzTraP2 26.3.1", "known_error": "In our tests on 28 metals, its plasma frequencies missed the measured ones by 13% in the median and were mostly too high, most of all in the magnets Fe and FeSn, at 1.7 and 2.6 times the measured."}, "notes": ["BoltzTraP2 interpolated the bands from 546 irreducible k-points. The sums over the Fermi surface are at 300 K, without spin–orbit coupling. The plasma frequency is Drude's, unscreened. All electrons are taken to have one mean free path λ, which isn't calculated. Correlations that make electrons heavier are left out."], "structure": {"cell": {"a": 2.979, "c": 9.89}, "sites": [["Zr", "1a", 0, 0, 0], ["Rh", "1d", 0.5, 0.5, 0.5], ["Rh", "2h", 0.5, 0.5, 0.1962], ["Al", "2g", 0, 0, 0.3451]], "relaxed_in": "r²SCAN", "starting_structure": "a calculated one from the Alexandria database"}, "values": {"plasma_frequency_eV": 5.15, "rms_fermi_velocity_1e5_m_per_s": 6.03, "resistivity_times_mean_free_path_1e-16_ohm_m2": 12.5, "lowest_plasma_frequency_eV": 4.9, "highest_plasma_frequency_eV": 5.61, "resistivity_times_mean_free_path_along_best_axis_1e-16_ohm_m2": 11.1, "resistivity_times_mean_free_path_along_worst_axis_1e-16_ohm_m2": 13.3}, "ground_state": {"method": "r²SCAN", "program": "dft", "energy_above_hull_meV_per_atom": 52, "magnetic_order": "none"}, "notes_on_the_results": {"notes": ["The plasma frequency is 4.90 eV in the ab plane and 5.61 along c, with a root mean square of 5.15. On their own k-mesh, these sums have 0.41 states per eV and atom at the Fermi level.", "The resistivity times λ is 13.3 × 10⁻¹⁶ Ω m² in the ab plane and 11.1 along c, with a harmonic mean of 12.5."]}, "run_times": {"this_property": ["r²SCAN single point with band energies, 4 runs (6 atoms, 484 k-points): from 10 s (bands at 98 k-points) to 17 s (bands at 320 k-points) on 4 vCPUs (AMD EPYC), summing to 51 s.", "r²SCAN single point with band energies (6 atoms, 484 k-points, bands at 546 k-points): 7 s on 16 vCPUs (AMD EPYC).", "BoltzTraP2, band interpolation and Boltzmann transport, 3 runs (6 atoms, 8 bands): from 19 s (98 irreducible k-points) to 21 s (225 irreducible k-points) on 4 vCPUs (AMD EPYC), summing to 59 s.", "Together these used 9.2 vCPU-minutes."]}}